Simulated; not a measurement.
{"formula": "CsSc(SeO3)2", "space_group": "Pnma", "property": "an insulator's band gap by Slater's half-occupation idea, a semilocal stand-in for GW", "method": {"name": "the DFT-1/2 method, starting from the crystal as relaxed in r²SCAN", "program": "VASP 6.6.1; Quantum ESPRESSO 7.5 for the free atoms' tabulated potentials", "run_in": "PBEsol-1/2", "in_general": "Ferreira, Marques and Teles's method (2008) adds to PBEsol the change in an atom's potential on losing half an electron, cut off to give the widest gap. It is self-consistent, without spin–orbit coupling. Against Tran and Blaha's measured gaps (2017), ours average 0.3 eV too wide for 32 semiconductors (at worst 1.0), and too narrow for five wide-gap oxides (0.5), seven wide-gap halides (1.0), and copper(I) oxide and halides (0.9). Quantum ESPRESSO's atomic code gives that change in the potential, and VASP the levels. Our own scripts trim the change, add it to the PAW data, choose the shells and radii, and find the band edges.", "caveats": ["Its base functional and its rule for d shells were kept here partly because the alternatives overshot measured gaps further, and this crystal may have been among those compared."]}, "caution": "Some of these results are doubtful; see the notes after them.", "structure": {"cell": {"a": 17.629, "b": 5.629, "c": 7.015}, "sites": [["Cs", "4c", 0.1064, 0.25, 0.1299], ["Sc", "4c", 0.3705, 0.25, 0.1465], ["Se", "4c", 0.0314, 0.25, 0.6091], ["Se", "4c", 0.2505, 0.25, 0.5844], ["O", "4c", 0.315, 0.25, 0.405], ["O", "4c", 0.4348, 0.25, 0.8848], ["O", "8d", 0.0524, 0.0139, 0.7518], ["O", "8d", 0.1953, 0.0164, 0.5209]], "relaxed_in": "r²SCAN", "starting_structure": "a measured one from the Crystallography Open Database"}, "values": {"band_gap_in_PBEsol-1/2_in_eV": 5.66, "excess_of_the_least_direct_gap_over_the_band_gap_in_PBEsol-1/2_in_eV": 0}, "notes_on_the_results": {"notes": ["Band gap in PBEsol-1/2, by VASP, on the structure that r²SCAN gave: 5.66 eV, direct, at a point near k = (0, 0.48, 0.43). Here k is in the reciprocal axes of the conventional cell.", "In plain PBEsol, the valence top's projection on the atoms' orbitals is 77% O p and 13% Se p. Half an electron was taken from O 2p.", "The radius was scanned on a coarser k-mesh, where plain PBEsol gives a gap of 4.26 eV. With O 2p's potential cut off at 1.24, 1.45 and 1.70 Å, the gap is 5.61, 5.63 and 5.21 eV, so 1.35 Å was taken, at the peak of a curve through those.", "With the correction, Se 4p holds 18% of the top on that mesh, short of the quarter from which a shell is corrected. Correcting it too, with a quarter of an electron from each bonded shell, would give 5.03 eV there, in place of 5.67. That threshold is only a convention, and a like crystal may fall on its other side.", "With the correction, the projection is 65% O p, 18% Se p and 10% Se s at the valence top, and 48% Sc d, 26% Se p and 11% O p at the conduction bottom.", "Band gap in r²SCAN itself, by our DFT code in the ground state: 4.76 eV, indirect, from a point near k = (0, 0.25, 0.27) to the zone-boundary point k = (0, 0.5, 0.5)."]}, "run_times": {"this_calculation": ["VASP, PBEsol-1/2 ground state and band-edge search, with the coarser runs that choose the correction (40 atoms, 16 k-points): 54 min on 16 vCPUs (Intel Xeon)."]}}